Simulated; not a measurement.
{"formula": "Sc4C3", "space_group": "I-43d", "property": "surface energy and band edges", "of": {"face": "(1 1 0)", "terminations": ["C, with Sc at 0.14 Å beneath it as cut", "C, with C at 0.64 Å and Sc at 0.77 Å beneath it as cut"]}, "method": {"name": "r²SCAN on a slab", "program": "dft"}, "notes": ["The cut breaks 32.7 Sc–C (2.25 to 2.78 Å) bonds per nm², for the two new faces together.", "The slab's two sides differ, so its energy and stress are their means, and any pair of numbers is in the order of the terminations.", "The slab is bare and stoichiometric. A learned potential (PET-OMat) chose its cut.", "The remaining notes are on the crystal's structure and ground state.", "In an intermetallic compound, boride, carbide or silicide of a transition metal, the gap in r²SCAN can be too wide as well as too narrow."], "caution": "Some of these results are doubtful; see the notes after them.", "values": {"mean_surface_energy_J_per_m2": null, "ionisation_energy_eV": null, "electron_affinity_eV": null}, "structure": {"cell": {"a": 7.203}, "sites": [["Sc", "16c", 0.0491, 0.0491, 0.0491], ["C", "12a", 0.375, 0, 0.25]], "relaxed_in": "r²SCAN", "starting_structure": "a calculated one from the Materials Project", "slab": {"atoms": 42, "thickness_A": 15.3, "surface_cell": {"a": 6.24, "b": 6.24, "gamma": 109.5}}}, "ground_state": {"method": "r²SCAN", "program": "dft", "energy_above_hull_meV_per_atom": 0, "magnetic_order": "none"}, "notes_on_the_results": {"notes": ["As cut, the slab has an electric field inside, from a polar cut or from charge that passes between its sides, and it wasn't relaxed. Another termination of this face needn't have one. Such a field tilts a slab's levels, and makes its energy depend on its thickness. So its figures are unreliable, and none is given as a value."], "on_the_method": {"known_error": "None applies, since it gives no value."}}, "run_times": {"this_property": ["The learned potential PET-OMat, first guess at the structure, which DFT may not use (14 atoms): 6 s on 4 vCPUs (AMD EPYC).", "The learned potential PET-OMat, screening and relaxations of candidate slabs, 4 runs (at most 128 atoms): from 45 s (1 face) to 6.7 min (9 faces) on 16 vCPUs, summing to 12 min.", "r²SCAN relaxation in a fixed cell, 6 runs (cell with vacuum): from 4.0 min (42 atoms, 25 k-points, 4 steps) to 16 min (70 atoms, 25 k-points, 7 steps) on 16 vCPUs, summing to 59 min.", "r²SCAN single point, 14 runs: from 43 s (42 atoms, 9 k-points, cell with vacuum) to 47 min (112 atoms, 40 k-points, cell with vacuum) on 16 vCPUs, summing to 1.7 h.", "r²SCAN single point, 6 runs (14 atoms): from 11 s (175 k-points) to 96 s (1,160 k-points) on 4 vCPUs (AMD EPYC), summing to 4.0 min.", "r²SCAN single point with band energies (70 atoms, 64 k-points, bands at 16 k-points, cell with vacuum): 15 min on 16 vCPUs (AMD EPYC).", "r²SCAN single point with band energies (14 atoms, 5×5×5 k-mesh, bands at 1 k-point): 4 s on 4 vCPUs (AMD EPYC).", "HSE06 single point with band energies (14 atoms, 5×5×5 k-mesh, bands at 2 k-points): 57 s on 16 vCPUs (AMD EPYC).", "HSE06 single point, 2 runs (cell with vacuum): 21 min (42 atoms, 9 k-points) and 26 min (56 atoms, 6 k-points) on 16 vCPUs (Intel Xeon).", "Together these used 63 vCPU-hours.", "These runs were for 5 cuts of its faces together."]}}